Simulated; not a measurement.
{"formula": "Sb2Se3", "space_group": "C2/m", "property": "point defect", "of": {"defect": "O on Se's site", "site": ["Se", "4i", 0.1245, 0, 0.9616]}, "method": {"name": "r²SCAN+rVV10 supercell at one k-point, searched from several starting structures in PBEsol, corrected for its size, and set against HSE06's band edges", "program": "VASP 6.6.1, with our DFT code for the band edges and the permittivity, and pydefect 0.10.1 for the correction", "known_error": "This sort of defect wasn't checked systematically, but donors' levels deeper than 0.1 eV were 0.4 eV from measured ones on average, and anion vacancies' 0.6 eV; formation energies were 0.5 eV off for Schottky and Frenkel pairs, nearly all in halides, and a like calculation of neutral oxygen vacancies was 0.8 eV off."}, "notes": ["Charges from +2 to −2 were calculated, in a supercell of 50 atoms whose images lie 9.9 Å apart. There, at one mean-value k-point, away from Γ, VASP relaxed 18 defect structures with PBEsol, and then, with r²SCAN+rVV10, the best at each charge that the defect held. A relaxation stops, often at its first step in the second functional, once it is predicted to gain under 4 meV more in the first or 8 meV in the second, and that gain is counted. One that runs out of steps may have up to 50 meV left. The size correction (after Kumagai and Oba) uses a static permittivity of 19 to 121 by axis. Of three sites it is on the one that is lowest at a charge of 0, by 0.09 and 0.14 eV in PBEsol. Its other charges were started only there, and on another site its levels may differ.", "O₂ is taken as no richer than at 1000 K and 1 bar, and all else is at 0 K.", "The remaining notes are on the crystal's structure and ground state.", "Without spin–orbit coupling, a narrow gap in r²SCAN+rVV10 of a compound of Sb, Te, Hg or Tl can be too wide as well as too narrow."], "caution": "Some of these results are doubtful; see the notes after them.", "values": {"host_band_gap_eV": 0.83, "stable_charges": [0], "transition_levels": [], "formation_energy_with_fermi_level_at_valence_band_top_eV": {"+2": 1.28, "0": 0.85}, "formation_energy_with_fermi_level_in_mid_gap_eV": 0.85, "growth_for_these_energies": {"favours_the_defect": "most", "chemical_potentials_from_elements_at_0_K_eV": {"O": -2.11, "Se": -0.13}, "in_equilibrium_with": ["solid Sb₂OSe₂ (structure by analogy)"]}}, "structure": {"cell": {"a": 14.096, "b": 4, "c": 9.913, "beta": 96.68}, "sites": [["Sb", "4i", 0.1142, 0, 0.4524], ["Sb", "4i", 0.3044, 0, 0.8632], ["Se", "4i", 0.1245, 0, 0.9616], ["Se", "4i", 0.2761, 0, 0.3452], ["Se", "4i", 0.4689, 0, 0.7088]], "relaxed_in": "r²SCAN+rVV10", "starting_structure": "a guess, made by putting other elements into another crystal's structure, and relaxing or resizing it with learned potentials"}, "ground_state": {"method": "r²SCAN+rVV10", "program": "our DFT code", "energy_above_hull_meV_per_atom": 16, "magnetic_order": "none"}, "notes_on_the_results": {"notes": ["Aligned by the mean electrostatic potential, HSE06's valence-band top lies 0.13 eV below r²SCAN+rVV10's, and its conduction-band bottom 0.11 eV above r²SCAN+rVV10's, whose gap is 0.59 eV with the supercell's settings. These values leave out spin–orbit coupling, which narrows the ground state's gap by 0.07 eV. Unless it is said below, a deep level stays put while those edges move, so its depth changes by that edge's shift.", "The defect is neutral at every Fermi level, with no level in the gap. No positive state was found to be stable in the gap (though the crossing (+2/0) lies only 0.21 eV inside the valence band).", "At a charge of 0, it has 3 Sb at 2.16 to 2.23 Å, where Se had 3 Sb at 2.76 to 2.82 Å, and lies 1.0 Å off the site.", "At a charge of +2, where it isn't stable, the last carriers may be the band's own, which only so small a cell holds near the defect. An electron that might trap itself beside it wasn't sought. Only the nearest neighbours are listed, so longer bonds may be left out.", "The remaining notes are on the crystal's structure and ground state.", "The crystal lies 16 meV per atom above another structure of this formula, a measured one (COD 1537807) in space group Pnma, whose strongest bonds, judged by their lengths, form chains."]}, "run_times": {"this_property": ["Our DFT code, r²SCAN single point, 2 runs (10 atoms): 9 s (40 k-points) and 14 s (144 k-points) on 4 vCPUs (AMD EPYC).", "Our DFT code, r²SCAN single point with band energies (10 atoms, 96 k-points, bands at 141 k-points): 16 s on 16 vCPUs (AMD EPYC).", "Our DFT code, r²SCAN single point with band energies, 4 runs (10 atoms): from 12 s (96 k-points, bands at 10 k-points) to 18 s (96 k-points, bands at 39 k-points) on 4 vCPUs (AMD EPYC), summing to 61 s.", "Our DFT code, HSE06 single point with band energies (10 atoms, 60 k-points, bands at 7 k-points): 3.3 min on 16 vCPUs (AMD EPYC).", "Our DFT code, r²SCAN DFPT Γ-point phonons, permittivity and Born charges with their ground state (10 atoms, 144 k-points, further k-points of its own for the field's response): 2.8 min on 16 vCPUs (AMD EPYC).", "pydefect, finite-size charge corrections, 15 runs: 2 to 4 s each on 4 vCPUs (Intel Xeon), summing to 37 s.", "Its runs, timed or not, include those on the perfect crystal, and any on an element, but not those behind its hull of competing phases."]}}